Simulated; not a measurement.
{"formula": "CaN2F2", "space_group": "C2/m", "property": "relaxed structure and formation energy", "method": {"name": "r²SCAN+rVV10", "program": "dft", "known_error": "On layered crystals in our tests, it missed measured formation enthalpies by 0.08 eV per atom and volumes by 1.9% on average; but in 131 F-rich crystals, r²SCAN+rVV10, mostly without a U, made every volume smaller than the measured one, by 6% on average. Its competing phases and elements may have used any of our builds. Put on one zero, their energies agreed within 0.13 meV per atom in nine of ten, but about one magnetic run in fifty ended in another state."}, "notes": ["The hull is built from a list of measured and predicted phases of these elements, in the same method. Most of those were relaxed by a learned potential and then loosely by DFT, which in a few left the potential's cell as it was.", "The formation energy is relative to fcc Ca, N₂ molecules and F₂ molecules.", "Our list of phases has no other structure of this formula, so none was compared.", "The gap in r²SCAN+rVV10 is typically 20 to 30% too narrow, by our tests."], "caution": "Some of these results are doubtful; see the notes after them.", "structure": {"cell": {"a": 6.192, "b": 3.591, "c": 7.591, "beta": 99.43}, "sites": [["Ca", "2a", 0, 0, 0], ["N", "4i", 0.4417, 0, 0.4375], ["F", "4i", 0.3088, 0, 0.8754]], "relaxed_in": "r²SCAN+rVV10", "before_relaxation": {"source": "a calculated one from the Alexandria database", "space_group": "C2/m", "cell": {"a": 6.28, "b": 3.634, "c": 8.506, "beta": 101.08}, "sites": [["Ca", "2a", 0, 0, 0], ["N", "4i", 0.4565, 0, 0.4365], ["F", "4i", 0.3038, 0, 0.8861]]}}, "values": {"formation_energy_eV_per_atom": -2.469, "energy_above_hull_meV_per_atom": 123, "cohesive_energy_eV_per_atom": 5.18, "band_gap_eV": 6.65, "gap_is_direct": false, "least_direct_gap_eV": 6.77, "density_g_per_cm3": 2.12, "volume_Å3_per_atom": 16.65, "magnetic_order": "none", "dimensions_of_bonding": 2, "is_polar": false, "nearest_neighbours_Å": {"N–N": 1.09, "Ca–F": 2.27}, "neighbours": {"Ca": "6 F at 2.27 Å", "N": "1 N at 1.09 Å", "F": "3 Ca at 2.27 Å"}, "shortest_distances_of_other_pairs_Å": {"Ca–Ca": 3.58}, "lowest_mixture_of_other_formulas": [{"formula": "CaF2", "space_group": "Fm-3m", "share_of_atoms": 0.6, "formation_energy_eV_per_atom": -4.289, "structure_is_from": "the Materials Project"}, {"formula": "N2", "space_group": "P4_2/mnm", "share_of_atoms": 0.4, "formation_energy_eV_per_atom": -0.047, "structure_is_from": "the Materials Project"}], "energy_above_that_mixture_meV_per_atom": 123}, "notes_on_the_results": {"notes": ["DFT reaches this structure both by itself and after a learned potential has taken the relaxation's first steps. No distortion of lower symmetry was looked for, except any that an order of spins or orbitals brings, so the crystal may be unstable against one.", "In a separate calculation of its elastic constants at 0 K, a strain lowered the structure's energy, so it came out mechanically unstable. These values are for it undistorted.", "Through its 6 F, Ca shares edges with 6 Ca. That count leaves out N.", "The strongest bonds, judged by their lengths, form layers and separate N₂ groups, and the shortest contact between those is N–F at 3.04 Å.", "No moments survive from a start with parallel spins.", "The band gap is indirect, from a point near k = (0.44, 0.11, 0.27) to the zone-boundary point k = (0.5, 0.5, −0.5). The least direct gap lies at a point near k = (0.36, 0.46, 0.24). Here k is in the reciprocal axes of the conventional cell."]}, "run_times": {"relaxation_and_ground_state": ["The learned potential PET-MAD, first guess at the structure, which DFT may not use (5 atoms): 20 s on 4 vCPUs (AMD EPYC).", "r²SCAN+rVV10 single point, 2 runs (5 atoms, spin-polarised): 7 s (98 k-points) and 10 s (96 k-points) on 4 vCPUs (AMD EPYC).", "r²SCAN+rVV10 relaxation, 4 runs (5 atoms): from 7 s (128 k-points, 2 steps) to 16 s (98 k-points, 12 steps) on 4 vCPUs (AMD EPYC), summing to 41 s.", "r²SCAN+rVV10 relaxation (5 atoms, 484 k-points, 2 steps): 9 s on 16 vCPUs (AMD EPYC).", "r²SCAN+rVV10 single point with band energies, 2 runs (5 atoms, 128 k-points): 8 s (bands at 221 k-points) and 9 s (bands at 38 k-points) on 4 vCPUs (AMD EPYC).", "Together these used 8.7 vCPU-minutes."]}}